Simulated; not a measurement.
{"formula": "InTi5Te8", "space_group": "C2/m", "property": "electric field gradients and quadrupole couplings", "method": {"name": "r²SCAN+rVV10", "program": "dft", "known_error": "In our tests on 74 crystals, none a known magnet or with a U, 83 quadrupole couplings lay typically 10% from the measured ones, but small ones can be far off, and in four salts with nearly degenerate d orbitals Fe's Mössbauer splittings were mostly 1.6 to 3 times too large."}, "notes": ["The gradients are for atoms at rest. Vzz is the tensor's principal value of largest size. A coupling is the size of eQVzz/h, for the isotope's tabulated quadrupole moment Q (Stone, IAEA, INDC(NDS)-0833, 2021). A site's number counts its element's sites in the structure's order.", "Spin–orbit coupling is left out, which can move the gradients at and beside In and Te. In our tests it moved some heavy elements' by next to nothing, and Bi's in Bi₂Se₃ by over half.", "The gradients are those of the magnetic state, whose order, uneven filling of the orbitals or slight distortion can give a site a gradient or an asymmetry that the structure's symmetry forbids. Where it makes a site's atoms differ, the largest is given. An NQR line leaves out the hyperfine field of that order, which would split it.", "The remaining notes are on the crystal's structure and ground state.", "r²SCAN+rVV10 can give a metal moments that are too large, or that the real one lacks, and can choose the wrong order."], "structure": {"cell": {"a": 20.233, "b": 3.852, "c": 9.696, "beta": 104.26}, "sites": [["In", "2a", 0, 0, 0], ["Ti", "2d", 0, 0.5, 0.5], ["Ti", "4i", 0.1481, 0, 0.4945], ["Ti", "4i", 0.2102, 0, 0.8517], ["Te", "4i", 0.0716, 0, 0.6854], ["Te", "4i", 0.2588, 0, 0.3431], ["Te", "4i", 0.3425, 0, 0.9994], ["Te", "4i", 0.4161, 0, 0.6904]], "relaxed_in": "r²SCAN+rVV10", "starting_structure": "a guess, made by putting other elements into another crystal's structure, and relaxing or resizing it with learned potentials"}, "values": {"sites": {"In": {"Vzz_1e21_V_per_m2": -2.81, "asymmetry": 0.26, "Vzz_axis": "at 40° to its shortest bond (to Te)", "isotope": "115In", "quadrupole_coupling_size_MHz": 52.4, "highest_NQR_line_MHz": 8.69}, "Ti1": {"Vzz_1e21_V_per_m2": -3.05, "asymmetry": 0.12, "isotope": "49Ti", "quadrupole_coupling_size_MHz": 18.2, "highest_NQR_line_MHz": 3.9}, "Ti2": {"Vzz_1e21_V_per_m2": -2.07, "asymmetry": 0.33, "isotope": "49Ti", "quadrupole_coupling_size_MHz": 12.4, "highest_NQR_line_MHz": 2.62}, "Ti3": {"Vzz_1e21_V_per_m2": -3.08, "asymmetry": 0.19, "isotope": "49Ti", "quadrupole_coupling_size_MHz": 18.4, "highest_NQR_line_MHz": 3.93}, "Te1": {"Vzz_1e21_V_per_m2": -9.65, "asymmetry": 0.64}, "Te2": {"Vzz_1e21_V_per_m2": -6.22, "asymmetry": 0.75}, "Te3": {"Vzz_1e21_V_per_m2": -4.58, "asymmetry": 0.5}, "Te4": {"Vzz_1e21_V_per_m2": 5.85, "asymmetry": 0.01}}}, "ground_state": {"method": "r²SCAN+rVV10", "program": "dft", "energy_above_hull_meV_per_atom": 23, "magnetic_order": "ferromagnetic"}, "notes_on_the_results": {"notes": ["By Löwdin's projections, In's p orbital along the axis of Vzz holds 0.38 electrons, and the two across it 0.33 each on average. These counts move charge from anions to cations, so they compare only between sites with like neighbours, and to about 0.03 electron. In our tests an imbalance of under 0.2 electron followed the gradient poorly.", "At Ti1, Ti2, Ti3, Te1, Te2, Te3 and Te4, a coarser mesh of k-points may change the gradient by up to a quarter, or by 0.04 × 10²¹ V/m² where it is small."]}, "run_times": {"this_property": ["r²SCAN+rVV10 single point with electric field gradients, 2 runs (14 atoms, spin-polarised): 63 s (240 k-points) and 2.1 min (560 k-points) on 16 vCPUs (AMD EPYC).", "r²SCAN+rVV10 single point (14 atoms, 320 k-points, spin-polarised): 2.4 min on 16 vCPUs (Intel Xeon).", "Together these used 88 vCPU-minutes."]}}